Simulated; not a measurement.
{"material": "amorphous SiO₂/largely crystalline HfO₂ with an oxide layer of 75% Ta and 25% In", "family": "dipole layers between amorphous silica and largely crystalline hafnia", "design": {"dopant": "In", "codopant": "Ta", "share": 75}, "added_cations_1e14_per_cm2": {"In": 1.81, "Ta": 5.44}, "method": "Learned potentials made this structure. NEP89 quenched the two films, and PET-MAD relaxed them, and then, with every mass set to 25 u, melted the middle of the stack at 5000 K, held it at 3200 K for 4.5 ps, cooled it to 1400 K in 9 ps and then to 100 K, and relaxed it. r²SCAN at 500 eV (PAW, Γ point, dipole correction) then relaxed it for up to 12 steps, towards 0.12 eV/Å. Atoms tagged 0 stayed where the potentials put them, and those tagged 2 moved as one body. The undoped stacks' and crystalline oxides' values were calculated beforehand in the DFT code, with the same PAW files. A threshold shift is the vacuum step of a blank, which is the same stack with a layer of HfO₂, less this stack's.", "check_against_measurements": "This method missed its check: for six elements, differences between mean shifts were 0.32 V off, where 0.25 was allowed and predicting no change gives 0.44. That supports a large change's direction, and not its size. The other quantities are unchecked. No measured shift was compared for In.", "limits": "There is no silicon channel, gate metal or fixed charge, and the layer was put at the interface by hand. The potentials have no explicit long-range electrostatics. PET-MAD's energies favour large dipoles more than r²SCAN's do, so it probably exaggerates differences between layers. The slab's free faces can set its gap. The melt's height is fixed by an assumed volume for each oxide, which the added thickness mostly repeats.", "note": "This is one small glass. Its step scatters from glass to glass by 0.6 to 1.2 V, depending on the layer, so only the mean of many is a prediction. A state's shares are as the DFT code divides it among the atoms, and another division would give other shares.", "zero_of_the_shifts": "The blank only adds HfO₂ to HfO₂, which should shift nothing, yet its vacuum step lies 0.26 ± 0.05 V from that of the stack with no layer, for an unknown cause. So the zero of these shifts is unsure by about that much, and those from the blank were mostly more negative than the measured ones. This layer's mean shift is negative from the blank and positive from the stack with no layer, so the calculation doesn't show which way it moves a threshold.", "threshold_shift_of_all_cells_V": {"mean": -0.148, "standard_error": 0.063, "cells": 125, "mean_from_the_stack_with_no_layer": 0.108}, "r2SCAN": {"vacuum_step_hafnia_less_silica_eV": -1.675, "slab_gap_eV": 3.576, "highest_filled_state_shares": {"Si": 0.01, "O": 0.96, "Hf": 0.02, "Ta": 0.01, "In": 0.0}, "lowest_empty_state_shares": {"Si": 0.01, "O": 0.48, "Hf": 0.07, "Ta": 0.09, "In": 0.35}, "threshold_shift_V": -0.346, "largest_force_left_eV_per_angstrom": 0.507, "dopants": {"In": {"effective_coordination_number": 4.87, "oxygen_bond_angstrom": 2.135, "share_of_its_oxygens_on_Si": 0.22, "share_of_its_oxygens_on_Hf": 0.56}, "Ta": {"effective_coordination_number": 4.85, "oxygen_bond_angstrom": 1.92, "share_of_its_oxygens_on_Si": 0.43, "share_of_its_oxygens_on_Hf": 0.46}}, "Si_O_Si_bridges": 40, "oxygens_on_one_Si": 16, "O_O_bonds": 0}, "structure_from_the_learned_potentials": {"cell_angstrom": [10.5, 10.5, 29.0], "elements": "Si O O Si O O Si O O O O O O O O O O O Si Si O Si O O O O Si Si O O Si O O Si Si O Si O Si Si O O O O Si Si O O O O O O O Si Si O O O Si Si Si O O Si O O O Si O O O Si O Hf Hf O Hf O O O Hf O O Hf O O O O O O Hf Hf Hf O O O O Hf O Hf Hf O O Hf Hf O O Hf O Hf Hf O Hf O Hf O Hf O O O O O Hf O O Hf O O O Hf O O O O O O O O O O O Hf O Hf O O Ta Ta O In O O O O O O O O O O O O In O O Ta O Ta Ta Ta", "tags": "11011001011100100110111101100100010001010000011110010010001101101000101011122212211221222112121122221112122112222112111122112212112121122122111211111111111111111111111111", "positions_angstrom": [[1.702, 0.422, 11.121], [3.344, 6.692, 9.549], [6.627, 9.704, 5.146], [9.77, 1.936, 11.925], [7.722, 6.051, 12.024], [6.718, 4.893, 7.34], [4.509, 2.993, 8.053], [5.895, 2.902, 8.88], [7.6, 8.615, 7.438], [0.51, 0.888, 12.134], [5.259, 5.877, 11.082], [6.722, 9.76, 9.665], [5.556, 5.339, 5.003], [1.045, 4.351, 5.663], [4.158, 9.987, 9.679], [8.348, 3.036, 8.003], [1.243, 9.675, 5.277], [7.424, 4.668, 9.946], [3.033, 2.136, 15.361], [0.204, 8.68, 6.053], [2.625, 6.436, 12.122], [7.342, 0.515, 13.266], [3.031, 0.208, 12.068], [9.174, 8.96, 9.614], [4.457, 6.346, 7.122], [8.43, 1.043, 12.178], [3.854, 6.746, 11.089], [7.862, 9.688, 6.223], [9.864, 2.401, 5.966], [4.494, 2.412, 14.782], [4.021, 10.445, 8.162], [7.293, 3.114, 5.555], [2.915, 6.08, 5.029], [0.508, 2.116, 9.253], [3.371, 5.82, 8.185], [4.822, 3.277, 6.473], [7.117, 3.914, 8.583], [4.955, 0.17, 16.531], [1.555, 5.878, 5.919], [6.841, 5.988, 10.664], [3.652, 4.265, 8.602], [3.831, 10.454, 5.042], [1.917, 5.953, 7.5], [3.85, 1.557, 8.252], [6.113, 4.17, 6.001], [2.825, 10.119, 13.608], [7.143, 7.168, 9.58], [10.342, 0.752, 8.647], [7.055, 1.521, 14.465], [1.891, 1.73, 5.895], [5.171, 9.845, 7.181], [1.859, 1.659, 10.068], [8.015, 0.734, 6.711], [0.844, 2.901, 6.4], [4.468, 9.205, 15.875], [9.223, 9.119, 5.545], [2.683, 10.059, 7.327], [0.941, 3.118, 8.013], [0.022, 9.682, 9.052], [7.685, 8.604, 9.057], [2.395, 0.167, 5.84], [4.725, 5.934, 18.295], [4.157, 9.442, 14.291], [8.362, 2.306, 6.532], [1.163, 9.636, 10.233], [4.749, 7.971, 5.123], [0.517, 7.113, 5.662], [4.431, 6.442, 5.508], [9.498, 7.707, 16.478], [0.293, 8.938, 7.66], [9.958, 2.591, 10.421], [5.069, 9.499, 5.582], [1.72, 7.114, 18.103], [6.703, 2.114, 19.938], [8.889, 4.091, 17.879], [3.796, 9.225, 22.178], [4.913, 7.477, 22.467], [6.278, 0.474, 23.939], [10.061, 5.664, 18.526], [3.794, 5.73, 22.178], [4.911, 0.476, 22.464], [5.306, 4.105, 16.607], [5.082, 0.563, 20.274], [7.577, 9.219, 23.568], [3.796, 2.228, 22.176], [10.347, 7.453, 20.371], [9.046, 5.723, 22.179], [6.322, 2.22, 21.981], [8.721, 0.47, 23.99], [5.496, 2.058, 18.251], [6.039, 2.087, 16.054], [2.328, 9.224, 23.572], [1.132, 5.814, 19.804], [3.472, 3.977, 23.991], [5.174, 7.42, 20.307], [5.126, 3.994, 20.153], [8.721, 3.968, 23.988], [4.911, 3.978, 22.464], [8.726, 7.471, 23.996], [7.573, 2.219, 23.565], [0.933, 8.277, 16.646], [7.404, 6.832, 14.716], [7.51, 5.798, 17.905], [2.325, 2.226, 23.567], [6.613, 9.171, 19.828], [1.029, 3.976, 23.94], [9.048, 9.219, 22.178], [1.068, 9.128, 19.938], [5.95, 0.368, 12.38], [10.165, 7.471, 22.47], [10.161, 3.971, 22.465], [1.076, 9.214, 21.987], [7.576, 5.72, 23.568], [1.499, 7.098, 15.118], [9.041, 7.431, 18.599], [3.477, 7.478, 23.997], [1.087, 2.335, 19.823], [4.966, 9.289, 18.619], [10.269, 2.347, 18.16], [2.574, 9.915, 18.869], [6.324, 9.217, 21.983], [6.284, 7.471, 23.941], [4.084, 3.769, 18.349], [3.052, 1.976, 19.454], [6.279, 3.974, 23.939], [2.325, 5.726, 23.57], [10.292, 9.044, 18.444], [1.072, 2.22, 21.983], [7.806, 9.535, 13.942], [3.669, 7.686, 18.723], [6.324, 5.721, 21.982], [0.589, 10.257, 16.372], [1.074, 5.72, 21.985], [10.032, 1.952, 15.2], [8.155, 0.244, 16.632], [3.472, 0.477, 23.989], [9.045, 2.218, 22.175], [5.658, 8.092, 16.039], [1.034, 7.47, 23.946], [1.03, 0.476, 23.94], [0.321, 0.528, 20.332], [6.391, 5.757, 19.79], [2.305, 4.387, 18.976], [10.162, 0.47, 22.465], [2.417, 0.803, 14.638], [9.875, 7.65, 12.937], [1.2, 7.071, 13.311], [9.806, 1.034, 16.733], [9.742, 4.506, 15.997], [7.736, 8.819, 16.015], [7.658, 0.43, 19.848], [1.926, 3.316, 15.111], [9.787, 3.137, 12.981], [7.446, 8.6, 18.091], [3.21, 8.604, 16.695], [2.485, 7.495, 20.328], [7.758, 2.833, 16.903], [7.689, 7.318, 20.168], [6.838, 8.445, 11.881], [1.736, 8.965, 13.353], [0.584, 5.281, 13.52], [3.21, 2.049, 17.029], [6.098, 6.005, 16.339], [0.119, 3.98, 20.405], [4.29, 8.224, 11.567], [5.473, 9.606, 11.077], [7.713, 3.854, 19.636], [7.993, 7.584, 13.095], [4.067, 0.568, 18.513], [0.151, 3.768, 14.578]]}, "structure_after_r2SCAN": {"cell_angstrom": [10.5, 10.5, 29.0], "elements": "Si O O Si O O Si O O O O O O O O O O O Si Si O Si O O O O Si Si O O Si O O Si Si O Si O Si Si O O O O Si Si O O O O O O O Si Si O O O Si Si Si O O Si O O O Si O O O Si O Hf Hf O Hf O O O Hf O O Hf O O O O O O Hf Hf Hf O O O O Hf O Hf Hf O O Hf Hf O O Hf O Hf Hf O Hf O Hf O Hf O O O O O Hf O O Hf O O O Hf O O O O O O O O O O O Hf O Hf O O Ta Ta O In O O O O O O O O O O O O In O O Ta O Ta Ta Ta", "tags": "11011001011100100110111101100100010001010000011110010010001101101000101011122212211221222112121122221112122112222112111122112212112121122122111211111111111111111111111111", "positions_angstrom": [[1.627, 0.405, 11.089], [3.435, 6.704, 9.543], [6.627, 9.704, 5.146], [9.805, 2.083, 11.887], [7.919, 6.262, 11.919], [6.718, 4.893, 7.34], [4.509, 2.993, 8.053], [5.888, 2.922, 8.896], [7.6, 8.615, 7.438], [0.424, 0.906, 12.068], [5.369, 5.9, 11.121], [6.74, 9.893, 9.57], [5.556, 5.339, 5.003], [1.045, 4.351, 5.663], [4.153, 10.001, 9.681], [8.348, 3.036, 8.003], [1.243, 9.675, 5.277], [7.469, 4.715, 9.918], [3.27, 2.668, 15.038], [0.204, 8.68, 6.053], [2.786, 6.569, 12.113], [7.364, 0.786, 13.14], [2.901, 0.11, 12.047], [9.153, 8.961, 9.617], [4.457, 6.346, 7.122], [8.366, 1.37, 12.008], [4.005, 6.81, 11.058], [7.862, 9.688, 6.223], [9.864, 2.401, 5.966], [4.721, 2.936, 14.422], [4.021, 10.445, 8.162], [7.293, 3.114, 5.555], [2.915, 6.08, 5.029], [0.524, 2.141, 9.252], [3.371, 5.82, 8.185], [4.822, 3.277, 6.473], [7.117, 3.914, 8.583], [5.094, 0.664, 16.362], [1.555, 5.878, 5.919], [6.932, 6.048, 10.647], [3.652, 4.265, 8.602], [3.831, 10.454, 5.042], [1.917, 5.953, 7.5], [3.85, 1.557, 8.252], [6.113, 4.17, 6.001], [2.859, 10.397, 13.673], [7.076, 7.242, 9.553], [10.307, 0.772, 8.702], [7.121, 1.719, 14.403], [1.891, 1.73, 5.895], [5.171, 9.845, 7.181], [1.865, 1.63, 10.046], [8.015, 0.734, 6.711], [0.844, 2.901, 6.4], [4.744, 9.662, 15.726], [9.223, 9.119, 5.545], [2.683, 10.059, 7.327], [0.941, 3.118, 8.013], [-0.008, 9.684, 9.044], [7.66, 8.66, 9.044], [2.395, 0.167, 5.84], [4.967, 6.533, 18.119], [4.318, 9.859, 14.176], [8.362, 2.306, 6.532], [1.126, 9.603, 10.224], [4.749, 7.971, 5.123], [0.517, 7.113, 5.662], [4.431, 6.442, 5.508], [9.816, 8.339, 16.272], [0.293, 8.938, 7.66], [10.059, 2.761, 10.414], [5.069, 9.499, 5.582], [1.758, 7.906, 17.953], [6.883, 2.731, 19.717], [9.088, 4.641, 17.59], [4.044, 9.858, 21.957], [5.161, 8.109, 22.245], [6.526, 1.106, 23.718], [10.213, 6.252, 18.318], [4.042, 6.363, 21.957], [5.159, 1.108, 22.243], [5.273, 4.722, 16.338], [5.258, 1.22, 20.056], [7.824, 9.852, 23.346], [4.044, 2.86, 21.955], [10.552, 8.113, 20.119], [9.294, 6.355, 21.957], [6.57, 2.852, 21.759], [8.969, 1.102, 23.768], [5.727, 2.654, 17.994], [6.133, 2.72, 15.824], [2.576, 9.856, 23.35], [1.3, 6.437, 19.578], [3.72, 4.61, 23.769], [5.418, 8.028, 20.101], [5.353, 4.592, 19.932], [8.968, 4.601, 23.767], [5.158, 4.611, 22.243], [8.973, 8.104, 23.774], [7.821, 2.852, 23.344], [1.332, 8.618, 16.117], [7.663, 7.152, 14.562], [7.729, 6.414, 17.693], [2.573, 2.859, 23.345], [6.86, 9.756, 19.603], [1.277, 4.609, 23.719], [9.295, 9.852, 21.956], [1.274, 9.753, 19.677], [5.965, 0.555, 12.293], [10.413, 8.104, 22.249], [10.409, 4.604, 22.244], [1.324, 9.847, 21.766], [7.824, 6.353, 23.346], [1.702, 6.961, 15.008], [9.314, 8.095, 18.346], [3.725, 8.111, 23.776], [1.301, 2.983, 19.63], [5.185, 9.871, 18.448], [10.404, 2.848, 18.093], [2.807, 10.525, 18.623], [6.572, 9.85, 21.762], [6.532, 8.104, 23.719], [4.256, 4.376, 18.121], [3.246, 2.636, 19.14], [6.527, 4.607, 23.717], [2.573, 6.359, 23.349], [10.293, 9.98, 18.327], [1.32, 2.852, 21.761], [7.996, 9.835, 13.729], [3.899, 8.271, 18.557], [6.571, 6.354, 21.761], [1.12, 10.581, 16.22], [1.321, 6.353, 21.763], [10.652, 2.396, 15.519], [8.609, 0.788, 16.416], [3.719, 1.11, 23.768], [9.293, 2.851, 21.953], [5.987, 8.626, 15.809], [1.282, 8.103, 23.724], [1.278, 1.108, 23.719], [0.625, 1.162, 20.151], [6.644, 6.357, 19.556], [2.498, 5.076, 18.707], [10.409, 1.103, 22.244], [2.619, 1.304, 14.404], [10.118, 7.996, 12.79], [1.326, 7.13, 13.227], [10.296, 1.19, 16.919], [10.08, 5.001, 15.834], [8.005, 9.411, 15.801], [7.841, 1.048, 19.624], [2.229, 3.871, 14.693], [9.904, 3.166, 13.06], [7.673, 9.22, 17.853], [3.533, 8.921, 16.508], [2.694, 8.084, 20.123], [7.754, 3.738, 16.469], [7.934, 7.935, 19.924], [6.974, 8.649, 11.793], [1.807, 9.18, 13.957], [0.488, 5.509, 13.197], [3.495, 2.641, 16.702], [6.322, 6.491, 16.13], [0.342, 4.625, 20.2], [4.456, 8.281, 11.525], [5.55, 9.727, 11.03], [7.919, 4.419, 19.37], [8.232, 7.838, 12.941], [4.289, 1.166, 18.279], [0.349, 4.0, 14.497]]}, "run_times": ["melt and quench of 2 cells with the learned potential PET-MAD, 64 runs (170 atoms): 2,376 to 5,275 s each on 4 vCPUs (AMD EPYC, Intel Xeon).", "r²SCAN relaxation, 128 runs (170 atoms): 103 to 959 s each on 16 vCPUs (AMD EPYC, Intel Xeon).", "HSE06 single point, 4 runs (170 atoms): 453 to 756 s each on 16 vCPUs (AMD EPYC, Intel Xeon)."]}